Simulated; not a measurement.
{"formula": "PbZrO3", "space_group": "Amm2", "property": "lattice thermal conductivity", "of": {"temperature_K": 300}, "method": {"name": "harmonic phonons by finite displacements in r²SCAN", "program": "Our DFT code for the forces and phonopy 4.13 for the interpolation, with our own scripts for the force constants and sums", "known_error": "In our tests of r²SCAN, 11 of 136 crystals with a measured structure had an imaginary mode, and in 7 crystals whose lowest mode was at 20i to 73i cm⁻¹, VASP's lay within 9 cm⁻¹ of it."}, "notes": ["Wavevectors q are in the reciprocal axes of the conventional cell.", "The vibrations are calculated without spin–orbit coupling, which can shift them with such heavy atoms.", "The remaining notes are on the crystal's structure and ground state.", "A real form can lie above another if it is made at high pressure or temperature. DFT can also misrank two forms, as r²SCAN puts rutile above anatase, and hcp Co above bcc.", "The gap in r²SCAN is typically 20 to 30% too narrow, by our tests.", "With spin–orbit coupling a gap in r²SCAN is usually too narrow, so it needn't be nearer the real one than the gap without."], "caution": "Some of these results are doubtful; see the notes after them.", "structure": {"cell": {"a": 4.134, "b": 5.894, "c": 6.024}, "sites": [["Pb", "2a", 0, 0, 0], ["Zr", "2b", 0.5, 0, 0.4408], ["O", "2a", 0, 0, 0.389], ["O", "4e", 0.5, 0.2342, 0.1516]], "relaxed_in": "r²SCAN", "starting_structure": "a calculated one from the Materials Project"}, "values": {"conductivity_W_per_m_K": null}, "ground_state": {"method": "r²SCAN", "program": "our DFT code", "energy_above_hull_meV_per_atom": 41, "magnetic_order": "none"}, "notes_on_the_results": {"notes": ["No conductivity was calculated, since the Boltzmann equation needs every phonon to be real.", "There are imaginary modes at 7 of the 8 wavevectors that were calculated. The lowest calculated mode is 100i cm⁻¹ at q = (1/2, 0, 1). It has 98% of its kinetic energy on O. O moves furthest. So the crystal would distort at 0 K, unless zero-point motion prevents it. Heat can make such a structure stable, which harmonic phonons can't show.", "The remaining notes are on the crystal's structure and ground state.", "Another structure of this formula, a measured one (COD 2003071) in space group Pbam, lies 8 meV per atom below the crystal."]}, "run_times": {"this_property": ["Our DFT code, r²SCAN single point, 44 runs: from 7 s (5 atoms, 256 k-points) to 30 s (10 atoms, 128 k-points) on 4 vCPUs, summing to 11 min.", "Our DFT code, r²SCAN single point, 17 runs (20 atoms, 64 k-points): 8 to 15 s each on 16 vCPUs, summing to 2.8 min.", "Our DFT code, r²SCAN DFPT permittivity and Born charges with their ground state (5 atoms, 128 k-points, 128-point k-mesh for the density and further k-points of its own for the field's response): 14 s on 4 vCPUs (AMD EPYC).", "phonopy, phonon spectrum and thermal properties from given force constants (5 atoms): 2 s on 4 vCPUs (AMD EPYC).", "phonopy, phonon density of states from given force constants (5 atoms): 2 s on 4 vCPUs (AMD EPYC).", "Together these used 89 vCPU-minutes."]}}